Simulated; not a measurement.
{"formula": "La3CuSnS7", "space_group": "P6_3", "property": "orbital make-up of the electronic states", "method": {"name": "r²SCAN, with Löwdin's projections of the states", "program": "our DFT code", "known_error": "In our tests on 61 crystals, our DFT code and VASP agreed within 0.05 eV on a centre and 1 point on a share nine times in ten, but another choice of orbitals often changes a share by 10 to 60% of itself, and typically moves a centre by 0.1 eV, or by 0.3 for an early metal's d and 0.7 for a metal's p."}, "notes": ["Our DFT code projects the states on free atoms' orbitals, made orthogonal by Löwdin's method, and our own script averages over energy, so counts and shares are approximate.", "A shell's centre is the mean energy of the middle 80% of its filled states, over all its element's atoms, and its marks are the means around their 10% and 90% points. Its count includes its share of the bonds, so a formally empty shell has one too.", "Energies are from the valence-band top, and states are counted down to −12 eV, or −17 for La 5d, Sn 5s, Sn 5p and S 3p. A shell may have gaps between its marks, so its centre is a mean and needn't be a level. Weight in a distant band can pull a mark far out, and the centre too.", "The shares of the highest filled and the lowest empty state are means over any states that are degenerate with them. Those within 0.3 eV can differ, since a flatter band nearby can outweigh that state.", "The rest of the states lies in shells that aren't named, such as most elements' outer s, or in no orbital, as between the atoms. Most metals' empty p shells aren't projected on, so their neighbours' counts and shares take in part of that weight.", "The d shell of La is wide enough to take in part of the neighbours' states, so its weight in the filled states can be too high.", "The f shell of La is empty in the free atom, so its count is mixed in from other states, and its weight in the filled states depends much on the projection.", "r²SCAN puts the empty f levels of La too low, so their share of the lowest empty states can be too high.", "These states are calculated without spin–orbit coupling, which would split Sn 5p.", "The remaining notes are on the crystal's structure and ground state.", "r²SCAN puts Cu's and Ag's filled d levels too high, so such a compound's gap is typically 0.6 to 1.1 eV too narrow, and can close."], "values": {"filled_shells": {"La 5d": {"electrons_per_atom": 1.7, "centre_eV": null, "lower_mark_eV": null, "upper_mark_eV": -0.9}, "La 4f": {"electrons_per_atom": 0.2, "centre_eV": -1.57, "lower_mark_eV": -4.0, "upper_mark_eV": -0.2}, "Cu 3d": {"electrons_per_atom": 9.7, "centre_eV": -1.49, "lower_mark_eV": -3.1, "upper_mark_eV": -0.3}, "Sn 5s": {"electrons_per_atom": 1.1, "centre_eV": -8.59, "lower_mark_eV": -13.3, "upper_mark_eV": -5.7}, "Sn 5p": {"electrons_per_atom": 2.0, "centre_eV": null, "lower_mark_eV": null, "upper_mark_eV": -2.4}, "S 3p": {"electrons_per_atom": 4.7, "centre_eV": -2.37, "lower_mark_eV": -4.4, "upper_mark_eV": -0.8}}, "shares_within_0.3_eV_of_the_valence_band_top_percent": {"S 3p": 51, "Cu 3d": 36, "La 5d": 7, "La 4f": 4, "the rest": 2}, "shares_within_0.3_eV_of_the_conduction_band_bottom_percent": {"S 3p": 27, "Sn 5s": 23, "La 5d": 23, "La 4f": 15, "Sn 5p": 1, "the rest": 9}, "shares_of_the_highest_filled_state_percent": {"S 3p": 60, "Cu 3d": 28, "La 4f": 5, "La 5d": 4, "the rest": 2}, "shares_of_the_lowest_empty_state_percent": {"S 3p": 29, "Sn 5s": 29, "La 4f": 14, "La 5d": 14, "Sn 5p": 2, "the rest": 12}}, "structure": {"cell": {"a": 10.334, "c": 6.137}, "sites": [["La", "6c", 0.1352, 0.3569, 0], ["Cu", "2a", 0, 0, 0.0492], ["Sn", "2b", "1/3", "2/3", 0.4246], ["S", "2b", "1/3", "2/3", 0.8091], ["S", "6c", 0.0917, 0.5743, 0.2602], ["S", "6c", 0.0962, 0.2489, 0.5345]], "relaxed_in": "r²SCAN", "starting_structure": "a calculated one from the Materials Project"}, "ground_state": {"method": "r²SCAN", "program": "our DFT code", "energy_above_hull_meV_per_atom": 0, "magnetic_order": "none"}, "notes_on_the_results": {"notes": ["Part of La 5d lies far down, among the s bands, which pull its lower mark down to −11.9 eV, and can pull its centre too, which comes out at −3.53 eV, so neither is given as a value.", "Part of Sn 5p lies far down, among the s bands, which pull its lower mark down to −12.5 eV, and can pull its centre too, which comes out at −6.10 eV, so neither is given as a value."]}, "run_times": {"this_property": ["Our DFT code, r²SCAN single point with density of states (24 atoms, 36 k-points, 441-point k-mesh for the density of states): 62 s on 16 vCPUs (AMD EPYC)."]}}